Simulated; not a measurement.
{"formula": "Ba3As4", "space_group": "Fdd2", "property": "Bader charges", "method": {"name": "r²SCAN+rVV10, with Bader's analysis of the density", "program": "our DFT code", "known_error": "In our tests on over 100 crystals, our DFT code's and VASP's mean charges of an element differed by 0.01 e in the median, and by about 0.3 e at most, in perchlorates, where our DFT code's match a calculation with all the electrons."}, "notes": ["Sites are numbered by element in the order of the structure's list, and are given only where an element's atoms differ by 0.05 e or more.", "A Bader charge is not an oxidation state: in a salt it's usually smaller, and in an alloy it also counts how the atoms share the space.", "Our own script averages the atoms' charges, and gives any maximum of the density on a bond between two like atoms of a non-metal or metalloid to those atoms."], "caution": "The crystal's structure or ground state is in some doubt; see the notes after the results.", "values": {"mean_charges_e": {"Ba": 1.32, "As": -0.99}, "charges_of_unlike_sites_e": {"As1": -0.79, "As2": -1.18}, "mean_basin_volumes_Å3": {"Ba": 29.0, "As": 35.5}}, "structure": {"cell": {"a": 15.421, "b": 18.823, "c": 6.309}, "sites": [["Ba", "8a", 0, 0, 0], ["Ba", "16b", -0.001, 0.1675, 0.4907], ["As", "16b", 0.083, 0.0002, 0.4967], ["As", "16b", 0.0901, 0.3288, 0.498]], "relaxed_in": "r²SCAN+rVV10", "starting_structure": "a calculated one, made by putting other elements into a structure from the Materials Project or the Crystallography Open Database and relaxing it with the learned potential PET-OMat"}, "ground_state": {"method": "r²SCAN+rVV10", "program": "our DFT code", "energy_above_hull_meV_per_atom": 0, "magnetic_order": "none"}, "notes_on_the_results": {"notes": ["The remaining notes are on the crystal's structure and ground state.", "At its size, the gap in r²SCAN+rVV10 is typically 20 to 40% too narrow, by our tests, and can be under half the real one."]}, "run_times": {"this_property": ["Our DFT code, r²SCAN+rVV10 single point with Bader charges (14 atoms, 81 k-points): 67 s on 4 vCPUs (AMD EPYC)."]}}